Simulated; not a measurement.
{"formula": "WTe2", "space_group": "R3m", "property": "Seebeck coefficient against doping and temperature", "of": {"carriers": "electrons"}, "method": {"name": "Boltzmann equation at a constant relaxation time, on r²SCAN's bands with spin–orbit coupling and without rVV10", "program": "The DFT code and BoltzTraP2 26.3.1", "known_error": "In our tests on 18 doped crystals with gaps under 1 eV in r²SCAN, it missed 76 measured coefficients by 24 μV/K in the median, and nine in ten by under 100."}, "notes": ["BoltzTraP2 interpolated the bands from 421 k-points that symmetry leaves distinct, and misses further points near the edges by about 1 meV.", "Each mass is that of one parabolic band with as many electrons and the same conductivity or Seebeck coefficient. Those are of the electrons alone, and count the undoped crystal's own among them.", "The values without an axis are for grains of all orientations side by side.", "While one sign of carrier conducts, the coefficient depends on how the relaxation time changes with energy, and not on its length. The second set of values has scattering in proportion to the density of states, which in doped crystals missed measurements by more, nearly always falling short, and sometimes had the wrong sign.", "The highest power factor is sought among the dopings of 10¹⁷ to 10²¹ per cm³ that give the coefficient the carriers' own sign, and leave the Fermi level within 0.5 eV of the gap.", "Doping only moves the Fermi level in the static crystal's bands, which is crude at 10²¹ per cm³. Phonon drag and polarons are left out, and whether the crystal can be so doped or so heated isn't calculated.", "The remaining notes are on the crystal's structure and ground state.", "Without spin–orbit coupling, a narrow gap in r²SCAN+rVV10 of a compound of Sb, Te, Hg or Tl can be too wide as well as too narrow.", "With spin–orbit coupling a gap in r²SCAN+rVV10 is usually too narrow, so it needn't be nearer the real one than the gap without."], "caution": "Some of these results are doubtful; see the notes after them.", "structure": {"cell": {"a": 3.543, "c": 21.452}, "sites": [["W", "3a", 0, 0, 0], ["Te", "3a", 0, 0, 0.2496], ["Te", "3a", 0, 0, 0.4172]], "relaxed_in": "r²SCAN+rVV10", "starting_structure": "a calculated one from the Open Quantum Materials Database"}, "values": {"net_doping_per_cm3": [1e+18, 1e+19, 1e+20, 1e+21], "seebeck_coefficient_microvolt_per_K": {"300 K": [-545, -351, -181, -59], "600 K": [-655, -463, -272, -109], "900 K": [-264, -495, -326, -147]}, "seebeck_coefficient_with_scattering_by_density_of_states_microvolt_per_K": {"300 K": [-441, -249, -100, -23], "600 K": [-559, -372, -189, -52], "900 K": [-47, -394, -246, -82]}, "seebeck_coefficient_by_axis_microvolt_per_K": {"a": {"300 K": [-556, -361, -188, -57], "600 K": [-658, -467, -274, -105], "900 K": [-220, -489, -324, -142]}, "c": {"300 K": [-511, -317, -151, -68], "600 K": [-643, -447, -261, -127], "900 K": [-528, -519, -334, -169]}}, "conductivity_over_relaxation_time_1e18_per_ohm_m_s": {"300 K": [0.058, 0.58, 5.5, 47], "600 K": [0.051, 0.51, 5.0, 43], "900 K": [0.14, 0.47, 4.4, 38]}, "conductivity_over_relaxation_time_by_axis_1e18_per_ohm_m_s": {"a": {"300 K": [0.066, 0.66, 6.6, 59], "600 K": [0.062, 0.62, 6.1, 53], "900 K": [0.18, 0.57, 5.4, 47]}, "c": {"300 K": [0.042, 0.41, 3.4, 23], "600 K": [0.029, 0.29, 2.7, 23], "900 K": [0.06, 0.26, 2.4, 22]}}, "undoped_seebeck_coefficient_microvolt_per_K": {"600 K": -100, "900 K": -109}, "undoped_seebeck_coefficient_with_scattering_by_density_of_states_microvolt_per_K": {"600 K": 130, "900 K": 98}, "undoped_seebeck_coefficient_by_axis_microvolt_per_K": {"a": {"600 K": -21, "900 K": -60}, "c": {"600 K": -724, "900 K": -462}}, "undoped_conductivity_over_relaxation_time_1e18_per_ohm_m_s": {"600 K": 0.0058, "900 K": 0.13}, "undoped_conductivity_over_relaxation_time_by_axis_1e18_per_ohm_m_s": {"a": {"600 K": 0.0077, "900 K": 0.17}, "c": {"600 K": 0.002, "900 K": 0.048}}, "undoped_carriers_of_each_sign_per_cm3": {"600 K": 6.1e+16, "900 K": 1.6e+18}, "fermi_level_above_the_conduction_band_bottom_eV": {"300 K": [-0.09, -0.03, 0.05, 0.2], "600 K": [-0.25, -0.13, 0.0, 0.18], "900 K": [-0.38, -0.26, -0.08, 0.15]}, "conductivity_mass_in_electron_masses": {"300 K": [0.49, 0.49, 0.51, 0.6], "600 K": [0.55, 0.55, 0.56, 0.65], "900 K": [0.63, 0.63, 0.64, 0.73]}, "seebeck_mass_in_electron_masses": {"300 K": [1.5, 1.5, 1.8, 2.0], "600 K": [1.8, 1.8, 1.9, 2.0], "900 K": [1.9, 1.9, 1.9, 2.0]}, "highest_power_factor_over_relaxation_time_1e10_W_per_m_K2_s": {"300 K": 21, "600 K": 54, "900 K": 84}, "doping_at_that_power_factor_per_cm3": {"300 K": 3e+20, "600 K": 6e+20, "900 K": 8e+20}, "seebeck_coefficient_at_that_power_factor_microvolt_per_K": {"300 K": -118, "600 K": -144, "900 K": -160}, "gap_of_these_bands_eV": 0.79}, "ground_state": {"method": "r²SCAN+rVV10", "program": "dft", "energy_above_hull_meV_per_atom": 35, "magnetic_order": "none"}, "notes_on_the_results": {"notes": ["The undoped crystal's own electrons and holes change the coefficient by 10 μV/K or more up to 10¹⁹ per cm³ at 900 K, and the second set's often at heavier doping and lower temperature too. Those values hang on the gap, and on giving electrons and holes the same relaxation time. r²SCAN usually makes a gap too narrow. HSE06 gives these bands a gap of 0.96 eV.", "The bands have a gap of 0.79 eV, against a gap of 1.08 eV without spin–orbit coupling.", "Within 0.3 eV of their bottom, the conduction bands have minima at a point near k = (0.21, 0.2, 0.01) (6 valleys, in one spin–orbit branch), at a point near k = (0.33, 0.33, 0.5) (2 valleys, in one spin–orbit branch, 0.05 eV higher), at a point near k = (0.33, 0.33, 0) (2 valleys, in one spin–orbit branch, 0.10 eV higher) and at a point near k = (0.19, 0.19, 0) (6 valleys, in one spin–orbit branch, 0.17 eV higher). Here k is in the reciprocal axes of the conventional cell. Valleys with a barrier of under 15 meV between them count as one. Where the coupling parts the spins, a valley that is named for a point may lie beside it.", "The undoped values hang on the gap, and the coefficient above all on the assumption that electrons and holes have the same relaxation time. At 600 and 900 K the two sets disagree even in its sign, so the bands alone don't settle it. At 600 K they hold only for a perfect crystal, since a real one's defects can outnumber so few carriers. At 300 K the gap is too wide for the sums to give them.", "The remaining notes are on the crystal's structure and ground state.", "The crystal lies 35 meV per atom above another structure of this formula, one from the Materials Project in space group Pmn2_1."]}, "run_times": {"this_property": ["r²SCAN single point, 2 runs (3 atoms): 5 s (196 k-points) and 7 s (578 k-points) on 4 vCPUs (AMD EPYC).", "r²SCAN single point with band energies, 2 runs (3 atoms, 196 k-points): 6 s (bands at 36 k-points) and 7 s (bands at 95 k-points) on 4 vCPUs (AMD EPYC).", "r²SCAN+SOC single point with band energies (3 atoms, 196 k-points, bands at 66 k-points): 27 s on 4 vCPUs (Intel Xeon).", "r²SCAN+SOC single point with band energies, 2 runs (3 atoms, 196 k-points): 12 s (bands at 165 k-points) and 13 s (bands at 222 k-points) on 16 vCPUs (Intel Xeon).", "BoltzTraP2, band interpolation and Boltzmann transport (3 atoms, 10 bands, 421 irreducible k-points): 8 s on 4 vCPUs (AMD EPYC).", "BoltzTraP2, band interpolation and search for valleys (3 atoms, 10 bands, 421 irreducible k-points): 4 s on 4 vCPUs (AMD EPYC).", "Together these used 11 vCPU-minutes."]}}